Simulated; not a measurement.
{"material": "amorphous Ti₂Y₂O₇ on Ge₇Sn", "family": "amorphous insulators on silicon, germanium and other cubic channels", "design": {"channel": "Ge7Sn", "host": "Y", "guest": "Ti", "share": 0.5, "nitrogen": 0}, "what": "band alignment of amorphous Ti₂Y₂O₇ and Ge₇Sn(001), as the mean of 10 stacks", "method": "A stack is periodic, with two abrupt interfaces on Ge₇Sn(001), and has no native oxide, interlayer, hydrogen or fixed charge. The insulator has just enough extra anions to take the electrons of the faces' cut bonds. The channel is an unstrained, ordered cell of eight atoms, and not a random alloy. The insulator was melted and quenched between the faces by the learned potential PET-MAD, with every mass set to 25 u, under restraints that keep the channel whole, its back bonds free of anions, the anions apart and the film unpolarised. Then r²SCAN relaxed it for up to about eight steps at one k-point, with the channel's inner planes held, and lined up the two sides by the potentials at their atoms. The insulator's edges are medians over 6 cells of the glass alone, which PET-MAD quenched and r²SCAN relaxed. They are from PBE0 with 1/ε∞ of exact exchange, in one snapshot of PET-MAD's zero-point and 300 K vibrations. The channel's edges are HSE06's at r²SCAN's lattice, with the valence edge raised as spin–orbit coupling raises r²SCAN's. The code is our DFT code, but for the channel's lattice and spin–orbit shift and the glass's ε∞, which are VASP's. The optical permittivity is from r²SCAN in VASP.", "check_against_measurements": {"summary": "This method failed its check, against internal photoemission from one group on 12 channels and photoemission from seven groups on silicon. Between channels, a change in the insulator's conduction edge over the channel's valence edge was 0.68 eV off (root mean square), where 0.5 was allowed and predicting no change gives 0.70. A change of insulator was 0.69 eV off for electrons, against 0.64, and 0.87 for holes, against 0.92. Without silica, both were about twice as far off as predicting no change. Against internal photoemission, the conduction edges of insulators other than silica lay 0.5 eV too low on silicon, on average, and 0.5 eV too high on germanium. Barriers for holes were 0.7 eV too high on average, and Al₂O₃'s and HfO₂'s on silicon 0.9 to 2.3 eV too high. Nine of the alloy channels weren't compared, SiGe among them. The channel's gap, which the barrier for electrons subtracts, is unchecked, as are the density, the permittivity and the bonds.", "properties": {}}, "caveats": ["The potential feels no long-range field, and it sets where the ions near the interface end up, and so the interface's dipole. Melting eight pairs again in r²SCAN moved their mean barriers by up to 0.7 eV, and the standard errors leave that out.", "A stack has a gap if r²SCAN gives it over 0.3 eV at its one k-point. The others are averaged in, and the mean is unsound if they are the majority.", "By our own rule, a cell is partly crystallised if its cations' strongest Bragg peak is over half a perfect crystal's. Glassy ones have 0.15 to 0.4 of it, and some lie between.", "The hybrid's gaps of these glasses can miss those of real films by about 2 eV either way. Silica's is 9.9 eV against a measured 8.9 (Afanas'ev and Stesmans, 2000)."], "caution": "Some of these results are doubtful; see the notes after them.", "percent_of_stacks_with_a_gap": 90.0, "channel_gap_ev": 0.019, "values": {"electron_barrier_ev": 2.305, "hole_barrier_ev": 2.897, "insulator_gap_ev": 5.221, "density_g_cm3": 4.333, "optical_permittivity": 4.188}, "standard_errors_of_sampling": {"electron_barrier_ev": 0.114, "hole_barrier_ev": 0.112, "insulator_gap_ev": 0.047, "density_g_cm3": 0.025, "optical_permittivity": 0.048}, "standard_deviation_between_stacks_ev": 0.336, "with_the_glass_edges_from": {"r2scan": {"electron_barrier_ev": 1.542, "hole_barrier_ev": 2.069}, "hse06": {"electron_barrier_ev": 2.067, "hole_barrier_ev": 2.746}, "dielectric_dependent_pbe0_at_rest": {"electron_barrier_ev": 2.399, "hole_barrier_ev": 3.06}}, "partly_crystallised_but_counted_with_the_rest": {"stacks": "0 of 10", "cells_of_the_glass": "0 of 6"}, "definitions": "The barrier for holes is the channel's valence edge less the insulator's, and that for electrons is the insulator's conduction edge less the channel's. By our own rule, the glass's valence edge passes over one filled level for every 20 anions, which in oxides usually puts it 0.2 to 0.7 eV under the highest, and with nitrogen can put it further. Its conduction edge passes over up to as many empty levels that are spread over fewer than ten atoms.", "notes_on_the_results": {"caveats": ["The channel has next to no gap in this calculation, and any that the real one has would lower the barrier for electrons."]}, "run_times": ["r²SCAN and HSE06 on the channel's crystal in our DFT code (8 atoms): 55 s on 16 vCPUs (Intel Xeon).", "melt, quench and vibrations of the glass with PET-MAD, 6 runs (99 atoms): 2,020 to 2,360 s each on 4 vCPUs (AMD EPYC).", "r²SCAN relaxation of the glass in our DFT code, 6 runs (99 atoms): 101 to 805 s each on 16 vCPUs (AMD EPYC, Intel Xeon).", "levels of the glass in our DFT code, once with HSE06 and twice with dielectric-dependent PBE0, 6 runs (99 atoms): 215 to 1,195 s each on 16 vCPUs (AMD EPYC, Intel Xeon).", "melt and quench of the insulator on the channel with PET-MAD, 10 runs (236 atoms): 1,114 to 2,217 s each on 16 vCPUs (AMD EPYC).", "r²SCAN relaxation of the stack in our DFT code, 10 runs (236 atoms): 266 to 1,112 s each on 16 vCPUs (AMD EPYC, Intel Xeon)."]}